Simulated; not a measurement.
{"formula": "RbUBr6", "space_group": "R-3", "property": "phonon spectrum", "method": {"name": "harmonic phonons by finite displacements in r²SCAN+rVV10", "program": "The DFT code for the forces and phonopy 4.13 for the interpolation, with our own scripts for the force constants and sums", "known_error": "In our tests of r²SCAN on magnetic insulators, mostly with a U, the highest optical frequency at Γ, without any longitudinal shift, was typically 1% from the measured one and at worst 35% (17 crystals), and the entropy, which lacks the spins' part, up to 22% too low (4)."}, "notes": ["The force constants are from frozen waves at 8 distinct wavevectors, on a superlattice that is at least 13 Å across.", "Its magnetic state has less symmetry than its space group, as has any distortion that comes with it, which can split modes, and where it makes two kinds of one named point, the softer is listed.", "The LO–TO splitting is from Born charges and ε∞ found by perturbation theory with PBEsol+U, on the crystal as relaxed in PBEsol+U, with a U of 4 eV on uranium, so the longitudinal modes and the highest frequency are less sure than the rest.", "The optical frequencies at Γ are without the shift of the longitudinal modes.", "The sums over the modes are given whether or not the crystal survives to each temperature, and leave out anharmonicity, thermal expansion and the spins' part.", "An instability between the calculated wavevectors could be missed, as could a weak one to a uniform strain.", "The Debye temperature is that of a Debye spectrum with the same mean frequency, and can lie far from the usual one, which rests on the sound waves.", "The dispersion's lines are in the reciprocal axes of the conventional cell, and run from Γ up to the wave that doubles the primitive cell. A point with * is interpolated, which is least sure for the lowest branches, and can make a real mode imaginary. At ζ = 0 the longitudinal modes have their shift for that direction. The moments make some equivalent directions unlike. Each line is only one of those, and its indices don't say which.", "Wavevectors q are in the reciprocal axes of the conventional cell. After ≡ comes the shortest equivalent one.", "The vibrations are calculated without spin–orbit coupling, which can shift them with such heavy atoms.", "The remaining notes are on the crystal's structure and ground state.", "A partly filled 5f shell has several states in r²SCAN, and a calculation can end in one that is up to 0.1 eV per atom above the lowest, with another gap and another ranking of the magnetic orders. An order of the 5f electrons can distort a crystal far more here than it really does: in our tests it strained a cubic one by 3.5%.", "The ground state's moments on uranium are the spins alone, without the orbital moments that spin–orbit coupling brings. The real moments on uranium, and their order, may be quite different, or they may vanish.", "r²SCAN puts the filled 5f levels of uranium too high and the empty ones too low, so the real gap may be much wider than r²SCAN's, as it was by 1.5 to 2 eV in our tests of three dioxides.", "With spin–orbit coupling a gap in r²SCAN+rVV10 is usually too narrow, so it needn't be nearer the real one than the gap without.", "r²SCAN+rVV10 can choose the wrong magnetic order, or give one to a crystal that really has none."], "values": {"has_imaginary_modes": false, "highest_frequency_cm-1": 230, "optical_frequencies_at_gamma_cm-1": [35, 36, 41, 49, 49, 58, 64, 69, 69, 79, 79, 84, 89, 89, 90, 175, 175, 205, 208, 208, 209], "highest_longitudinal_frequency_at_gamma_cm-1": 229, "frequencies_at_zone_boundary_cm-1": {"q = (1/2, 0, 1/2)": [18, 25, 28, 31, 40, 44, 45, 54, 60, 63, 67, 75, 78, 79, 84, 86, 90, 91, 167, 175, 203, 206, 215, 230], "q = (0, 1/2, 1) ≡ (1/2, 1/2, 0)": [27, 30, 33, 36, 37, 40, 44, 49, 59, 63, 67, 72, 76, 78, 83, 86, 89, 92, 167, 178, 202, 207, 218, 226], "q = (0, 0, 3/2) ≡ (0, 1, 1/2)": [34, 34, 37, 40, 40, 41, 41, 52, 56, 61, 62, 62, 80, 80, 80, 81, 91, 93, 182, 182, 204, 210, 210, 213]}, "dispersion_cm-1": {"(ζ, 0, 0)": {"ζ = 0": [0, 0, 0, 35, 41, 46, 49, 49, 58, 64, 69, 69, 79, 80, 84, 89, 89, 90, 175, 175, 205, 208, 209, 229], "ζ = 3/8*": [14, 19, 26, 35, 40, 42, 47, 49, 58, 64, 69, 70, 75, 78, 86, 87, 89, 91, 172, 175, 204, 208, 213, 228], "ζ = 3/4*": [24, 32, 34, 34, 37, 39, 46, 48, 60, 64, 68, 69, 75, 80, 84, 86, 89, 91, 170, 174, 202, 212, 218, 223], "ζ = 9/8*": [27, 31, 33, 35, 37, 42, 45, 48, 60, 65, 67, 69, 76, 79, 84, 86, 87, 91, 170, 173, 201, 214, 219, 221], "ζ = 3/2": [27, 30, 33, 36, 37, 40, 44, 49, 59, 63, 67, 72, 76, 78, 83, 86, 89, 92, 167, 178, 202, 207, 218, 226]}, "(ζ, ζ, 0)": {"ζ = 0": [0, 0, 0, 35, 41, 46, 49, 49, 58, 64, 69, 69, 79, 80, 84, 89, 89, 90, 175, 175, 205, 208, 209, 229], "ζ = 1/6*": [11, 15, 21, 35, 41, 43, 47, 50, 58, 64, 69, 70, 76, 78, 86, 88, 89, 91, 173, 176, 204, 208, 211, 228], "ζ = 1/4*": [16, 21, 29, 35, 40, 42, 44, 50, 59, 64, 68, 71, 74, 79, 85, 88, 89, 91, 171, 176, 204, 208, 213, 228], "ζ = 1/3*": [20, 26, 34, 36, 38, 40, 43, 50, 59, 63, 67, 72, 74, 80, 83, 88, 89, 91, 169, 177, 203, 207, 216, 227], "ζ = 1/2": [27, 30, 33, 36, 37, 40, 44, 49, 59, 63, 67, 72, 76, 78, 83, 86, 89, 92, 167, 178, 202, 207, 218, 226]}, "(0, 0, ζ)": {"ζ = 0": [0, 0, 0, 35, 36, 41, 49, 49, 64, 69, 69, 71, 79, 79, 84, 89, 89, 91, 175, 175, 205, 208, 208, 229], "ζ = 3/8*": [17, 17, 31, 34, 34, 41, 46, 46, 63, 67, 73, 73, 79, 79, 85, 87, 87, 90, 170, 170, 203, 213, 213, 227], "ζ = 3/4*": [26, 26, 36, 36, 38, 43, 43, 44, 59, 68, 71, 71, 80, 80, 85, 86, 86, 90, 167, 167, 201, 218, 218, 223], "ζ = 9/8*": [31, 31, 33, 35, 36, 45, 45, 48, 60, 64, 66, 66, 77, 77, 85, 85, 88, 92, 175, 175, 202, 216, 216, 217], "ζ = 3/2": [34, 34, 37, 40, 40, 41, 41, 52, 56, 61, 62, 62, 80, 80, 80, 81, 91, 93, 182, 182, 204, 210, 210, 213]}}, "density_of_states": {"bin_width_cm-1": 20, "percent_of_modes": [2, 18, 16, 20, 18, 0, 0, 0, 8, 0, 13, 4]}, "mean_frequency_cm-1": 94, "mean_frequency_by_element_cm-1": {"Rb": 44, "U": 118, "Br": 98}, "debye_temperature_of_the_mean_frequency_K": 180, "widest_gap_cm-1": 74, "branch_groups": [{"branches": 18, "range_cm-1": [0, 93], "kinetic_energy_percent": {"Br": 74, "Rb": 17}}, {"branches": 2, "range_cm-1": [167, 182], "kinetic_energy_percent": {"Br": 99}}, {"branches": 4, "range_cm-1": [201, 230], "kinetic_energy_percent": {"Br": 70, "U": 30}}], "zero_point_energy_meV_per_atom": 17.5, "vibrational_free_energy_meV_per_atom": {"50 K": 15, "100 K": 5, "200 K": -31, "298 K": -78, "600 K": -267, "1000 K": -577}, "vibrational_entropy_J_per_K_mol_atoms": {"50 K": 13.0, "100 K": 25.7, "200 K": 41.2, "298 K": 50.8, "600 K": 68.0, "1000 K": 80.7}, "isochoric_heat_capacity_J_per_K_mol_atoms": {"50 K": 15.3, "100 K": 20.8, "200 K": 23.7, "298 K": 24.3, "600 K": 24.8, "1000 K": 24.9}, "isochoric_specific_heat_at_298_K_J_per_g_K": 0.242, "mean_on_site_force_constant_N_per_m": {"Rb": 11, "U": 294, "Br": 64}, "rms_displacement_along_one_axis_at_298_K_Å": {"Rb": 0.247, "U": 0.136, "Br": 0.184}, "rms_displacement_along_one_axis_at_0_K_Å": {"Rb": 0.071, "U": 0.035, "Br": 0.057}, "rms_displacement_by_axis_at_298_K_Å": {"Rb": {"c": 0.187, "perpendicular to c": 0.272}, "U": {"c": 0.121, "perpendicular to c": 0.143}, "Br": {"c": 0.18, "perpendicular to c": 0.186}}}, "structure": {"cell": {"a": 10.16, "c": 9.24}, "sites": [["Rb", "3a", 0, 0, 0], ["U", "3b", 0, 0, 0.5], ["Br", "18f", 0.0565, 0.2362, 0.6709]], "relaxed_in": "r²SCAN+rVV10", "starting_structure": "a calculated one from the Alexandria database"}, "ground_state": {"method": "r²SCAN+rVV10", "program": "dft", "energy_above_hull_meV_per_atom": 0, "magnetic_order": "antiferromagnetic"}, "notes_on_the_results": {"notes": ["The zone's boundary is listed only where a wave doubles the cell. The softest mode there has 67% of its kinetic energy on Br and 33% on U, and moves the atoms mostly perpendicular to c.", "The forces are those of its calculated antiferromagnetic order at 0 K.", "The remaining notes are on the crystal's structure and ground state.", "The crystal's relaxation began in space group C2/m with 8 atoms in the primitive cell, and didn't keep that symmetry, though it ended within 0.03 Å of some that it had lacked."]}, "run_times": {"this_property": ["r²SCAN+rVV10 single point, 124 runs (spin-polarised): from 4.1 min (16 atoms, 64 k-points) to 21 min (32 atoms, 32 k-points) on 16 vCPUs, summing to 26 h.", "PBEsol+U single point, 4 runs (16 atoms, spin-polarised): from 22 s (12 k-points, light settings) to 82 s (24 k-points) on 4 vCPUs (Intel Xeon), summing to 3.2 min.", "PBEsol+U search for the lowest filling of the orbitals, 2 runs (16 atoms, 9 k-points, spin-polarised, light settings): 20 to 94 s each on 4 vCPUs (Intel Xeon).", "PBEsol+U relaxation, 3 runs (16 atoms, spin-polarised): from 52 s (24 k-points, 5 steps) to 2.3 min (24 k-points, 7 steps) on 16 vCPUs (Intel Xeon), summing to 4.3 min.", "PBEsol+U single point with band energies, 3 runs (16 atoms, 84 k-points, spin-polarised): from 28 s (bands at 19 k-points) to 81 s (bands at 98 k-points) on 16 vCPUs (Intel Xeon), summing to 3.0 min.", "PBEsol+U DFPT permittivity and Born charges with their ground state (16 atoms, 32 k-points, 64-point k-mesh for the field's response in a reduced basis, spin-polarised): 4.6 min on 16 vCPUs (Intel Xeon).", "phonopy, phonon spectrum and thermal properties from given force constants (8 atoms): 2 s on 4 vCPUs (AMD EPYC).", "phonopy, phonon density of states from given force constants (8 atoms): 2 s on 4 vCPUs (AMD EPYC).", "phonopy, phonon dispersion from given force constants (8 atoms): 2 s on 4 vCPUs (AMD EPYC).", "Together these used 414 vCPU-hours."]}}